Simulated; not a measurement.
{"formula": "Ba2Co(BO3)2", "space_group": "C2/m", "property": "phonon spectrum", "method": {"name": "harmonic phonons by finite displacements in r²SCAN+U", "program": "The DFT code for the forces and phonopy 4.13 for the interpolation, with our own scripts for the force constants and sums", "known_error": "In our tests of r²SCAN on magnetic insulators, mostly with a U, the highest optical frequency at Γ, without any longitudinal shift, was typically 1% from the measured one and at worst 35% (17 crystals), and the entropy, which lacks the spins' part, up to 22% too low (4)."}, "notes": ["The force constants are from frozen waves at 8 distinct wavevectors, on a superlattice that is at least 10 Å across.", "Its magnetic state has less symmetry than its space group, as has any distortion that comes with it, which can split modes, and where it makes two kinds of one named point, the softer is listed.", "The LO–TO splitting is from Born charges and ε∞ found by perturbation theory with PBEsol+U, on the crystal as relaxed in PBEsol+U, with a U of 3.32 eV on Co, so the longitudinal modes and the highest frequency are less sure than the rest.", "The optical frequencies at Γ are without the shift of the longitudinal modes.", "The sums over the modes are given whether or not the crystal survives to each temperature, and leave out anharmonicity, thermal expansion and the spins' part.", "An instability between the calculated wavevectors could be missed, as could a weak one to a uniform strain.", "The Debye temperature is that of a Debye spectrum with the same mean frequency, and can lie far from the usual one, which rests on the sound waves.", "The dispersion's lines are in the reciprocal axes of the conventional cell, and run from Γ up to the wave that doubles the primitive cell. A point with * is interpolated, which is least sure for the lowest branches, and can make a real mode imaginary. At ζ = 0 the longitudinal modes have their shift for that direction. The moments make some equivalent directions unlike. Each line is only one of those, and its indices don't say which.", "Wavevectors q are in the reciprocal axes of the conventional cell.", "The remaining notes are on the crystal's structure and ground state.", "In our tests on oxides, the gap in r²SCAN with a U missed measured ones by 0.5 eV on average, and was about as often too wide as too narrow.", "r²SCAN+U can choose the wrong magnetic order, or give one to a crystal that really has none."], "structure": {"cell": {"a": 9.435, "b": 5.296, "c": 6.264, "beta": 117.88}, "sites": [["Ba", "4i", 0.2165, 0, 0.6753], ["Co", "2a", 0, 0, 0], ["B", "4i", 0.4236, 0, 0.23], ["O", "4i", 0.269, 0, 0.1992], ["O", "8j", 0.0024, 0.2739, 0.2449]], "relaxed_in": "r²SCAN+U (U = 2.3 eV on Co)", "starting_structure": "a calculated one from the Open Quantum Materials Database"}, "values": {"has_imaginary_modes": false, "highest_frequency_cm-1": 1325, "optical_frequencies_at_gamma_cm-1": [63, 81, 102, 122, 153, 157, 162, 172, 197, 218, 227, 228, 231, 236, 252, 272, 310, 311, 568, 571, 574, 581, 743, 780, 916, 928, 1156, 1193, 1194, 1219], "highest_longitudinal_frequency_at_gamma_cm-1": 1325, "frequencies_at_zone_boundary_cm-1": {"q = (0, 0, 1/2)": [44, 49, 54, 72, 94, 105, 144, 161, 170, 173, 179, 189, 226, 227, 235, 244, 247, 252, 287, 310, 336, 563, 575, 575, 580, 760, 782, 921, 926, 1167, 1180, 1206, 1206], "q = (1/2, 1/2, 0)": [53, 68, 81, 106, 114, 122, 137, 149, 149, 179, 191, 213, 229, 230, 238, 263, 269, 295, 299, 322, 356, 570, 575, 598, 599, 743, 779, 902, 914, 1181, 1186, 1208, 1308], "q = (1, 0, 1/2)": [59, 69, 83, 108, 111, 124, 146, 162, 163, 173, 187, 214, 217, 246, 266, 271, 271, 273, 297, 317, 329, 568, 573, 601, 608, 750, 775, 906, 916, 1160, 1174, 1216, 1313], "q = (1/2, 1/2, 1/2)": [70, 70, 86, 103, 116, 145, 148, 150, 151, 196, 207, 208, 217, 223, 238, 267, 276, 283, 295, 326, 356, 564, 581, 596, 598, 753, 775, 906, 909, 1175, 1206, 1225, 1258], "q = (1, 0, 0)": [73, 74, 86, 107, 111, 131, 146, 149, 163, 170, 194, 205, 220, 224, 226, 268, 274, 279, 298, 323, 346, 561, 581, 603, 603, 747, 779, 909, 913, 1149, 1186, 1255, 1274]}, "dispersion_cm-1": {"(ζ, 0, 0)": {"ζ = 0": [0, 0, 0, 63, 81, 102, 124, 153, 157, 162, 172, 215, 218, 228, 231, 236, 252, 271, 310, 311, 335, 568, 571, 574, 586, 746, 780, 916, 928, 1156, 1193, 1194, 1315], "ζ = 1/2*": [47, 54, 80, 95, 96, 108, 136, 152, 156, 160, 177, 212, 218, 225, 242, 257, 267, 274, 299, 316, 335, 563, 577, 590, 595, 746, 779, 911, 922, 1153, 1190, 1217, 1301], "ζ = 1": [73, 74, 86, 107, 111, 131, 146, 149, 163, 170, 194, 205, 220, 224, 226, 268, 274, 279, 298, 323, 346, 561, 581, 603, 603, 747, 779, 909, 913, 1149, 1186, 1255, 1274]}, "(0, ζ, 0)": {"ζ = 0": [0, 0, 0, 63, 81, 102, 122, 153, 162, 163, 172, 197, 218, 227, 228, 231, 247, 272, 284, 311, 383, 568, 573, 574, 581, 743, 780, 916, 928, 1156, 1194, 1219, 1302], "ζ = 1/2*": [52, 78, 86, 98, 112, 131, 135, 148, 168, 170, 193, 206, 220, 234, 243, 259, 272, 292, 298, 321, 354, 576, 586, 588, 591, 744, 779, 902, 914, 1180, 1198, 1217, 1292], "ζ = 1": [73, 74, 86, 107, 111, 131, 146, 149, 163, 170, 194, 205, 220, 224, 226, 268, 274, 279, 298, 323, 346, 561, 581, 603, 603, 747, 779, 909, 913, 1149, 1186, 1255, 1274]}, "(0, 0, ζ)": {"ζ = 0": [0, 0, 0, 63, 81, 102, 152, 157, 162, 171, 172, 199, 218, 228, 231, 236, 239, 252, 310, 311, 333, 568, 571, 574, 581, 764, 780, 916, 928, 1156, 1193, 1194, 1221], "ζ = 1/4*": [26, 30, 53, 73, 81, 99, 153, 158, 166, 171, 176, 193, 222, 228, 232, 239, 242, 251, 301, 311, 334, 565, 574, 574, 581, 762, 781, 919, 927, 1160, 1188, 1197, 1216], "ζ = 1/2": [44, 49, 54, 72, 94, 105, 144, 161, 170, 173, 179, 189, 226, 227, 235, 244, 247, 252, 287, 310, 336, 563, 575, 575, 580, 760, 782, 921, 926, 1167, 1180, 1206, 1206]}}, "density_of_states": {"bin_width_cm-1": 100, "percent_of_modes": [11, 23, 23, 7, 0, 12, 0, 6, 0, 6, 0, 6, 6, 1]}, "mean_frequency_cm-1": 441, "mean_frequency_by_element_cm-1": {"Ba": 109, "Co": 187, "B": 880, "O": 448}, "debye_temperature_of_the_mean_frequency_K": 846, "widest_gap_cm-1": 221, "branch_groups": [{"branches": 21, "range_cm-1": [0, 383], "kinetic_energy_percent": {"O": 52, "Ba": 29, "Co": 14}}, {"branches": 4, "range_cm-1": [561, 608], "kinetic_energy_percent": {"O": 92}}, {"branches": 1, "range_cm-1": [743, 764], "kinetic_energy_percent": {"B": 81, "O": 19}}, {"branches": 1, "range_cm-1": [775, 782], "kinetic_energy_percent": {"B": 80, "O": 20}}, {"branches": 2, "range_cm-1": [902, 928], "kinetic_energy_percent": {"O": 99}}, {"branches": 4, "range_cm-1": [1149, 1325], "kinetic_energy_percent": {"B": 74, "O": 26}}], "zero_point_energy_meV_per_atom": 82.0, "vibrational_free_energy_meV_per_atom": {"50 K": 82, "100 K": 80, "200 K": 69, "298 K": 51, "600 K": -37, "1000 K": -207}, "vibrational_entropy_J_per_K_mol_atoms": {"50 K": 1.9, "100 K": 6.2, "200 K": 14.4, "298 K": 20.8, "600 K": 34.6, "1000 K": 46.3}, "isochoric_heat_capacity_J_per_K_mol_atoms": {"50 K": 3.8, "100 K": 9.0, "200 K": 14.5, "298 K": 17.5, "600 K": 21.9, "1000 K": 23.6}, "isochoric_specific_heat_at_298_K_J_per_g_K": 0.426, "mean_on_site_force_constant_N_per_m": {"Ba": 121, "Co": 143, "B": 583, "O": 278}, "rms_displacement_along_one_axis_at_298_K_Å": {"Ba": 0.09, "Co": 0.086, "B": 0.083, "O": 0.102}, "rms_displacement_along_one_axis_at_0_K_Å": {"Ba": 0.037, "Co": 0.043, "B": 0.053, "O": 0.061}, "rms_displacement_by_axis_at_298_K_Å": {"Ba": {"a": 0.078, "b": 0.081, "c": 0.105}, "Co": {"a": 0.091, "b": 0.073, "c": 0.087}, "B": {"a": 0.081, "b": 0.077, "c": 0.089}, "O": {"a": 0.088, "b": 0.084, "c": 0.123}}}, "ground_state": {"method": "r²SCAN+U", "program": "dft", "energy_above_hull_meV_per_atom": 0, "magnetic_order": "antiferromagnetic"}, "notes_on_the_results": {"notes": ["The zone's boundary is listed only where a wave doubles the cell. The softest mode there has 71% of its kinetic energy on Ba and 24% on O, and moves the atoms mostly along b.", "The forces are those of its calculated antiferromagnetic order at 0 K."]}, "run_times": {"this_property": ["r²SCAN+U single point, 163 runs (spin-polarised): from 12 s (22 atoms, 96 k-points) to 2.3 min (44 atoms, 48 k-points) on 16 vCPUs, summing to 2.5 h.", "PBEsol+U single point, 4 runs (22 atoms, spin-polarised): from 17 s (18 k-points, light settings) to 33 s (36 k-points) on 4 vCPUs (Intel Xeon), summing to 99 s.", "PBEsol+U single point (22 atoms, 144 k-points, spin-polarised): 23 s on 16 vCPUs (Intel Xeon).", "PBEsol+U search for the lowest filling of the orbitals, 2 runs (22 atoms, 12 k-points, spin-polarised, light settings): 28 s to 3.2 min each on 4 vCPUs (Intel Xeon).", "PBEsol+U relaxation (22 atoms, 36 k-points, spin-polarised, 8 steps): 26 s on 16 vCPUs (Intel Xeon).", "PBEsol+U single point with band energies, 2 runs (22 atoms, 144 k-points, spin-polarised): 24 s (bands at 146 k-points) and 26 s (bands at 14 k-points) on 16 vCPUs.", "PBEsol+U DFPT permittivity and Born charges with their ground state (22 atoms, 60 k-points, further k-points of its own for the field's response, spin-polarised): 62 s on 16 vCPUs (AMD EPYC).", "phonopy, phonon spectrum and thermal properties from given force constants (11 atoms): 5 s on 4 vCPUs (AMD EPYC).", "phonopy, phonon density of states from given force constants (11 atoms): 3 s on 4 vCPUs (AMD EPYC).", "phonopy, phonon dispersion from given force constants (11 atoms): 1 s on 4 vCPUs (AMD EPYC).", "Together these used 41 vCPU-hours."]}}